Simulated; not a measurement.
{"formula": "Ti4CuAu3", "space_group": "P4mm", "property": "Bader charges", "method": {"name": "r²SCAN, with Bader's analysis of the density", "program": "our DFT code", "known_error": "In our tests on over 100 crystals, our DFT code's and VASP's mean charges of an element differed by 0.01 e in the median, and by about 0.3 e at most, in perchlorates, where our DFT code's match a calculation with all the electrons."}, "notes": ["Sites are numbered by element in the order of the structure's list, and are given only where an element's atoms differ by 0.05 e or more.", "A Bader charge is not an oxidation state: in a salt it's usually smaller, and in an alloy it also counts how the atoms share the space.", "Our own script averages the atoms' charges, and gives any maximum of the density on a bond between two like atoms of a non-metal or metalloid to those atoms.", "Electrons between the atoms, as in an electride, count as an atom's unless the density has a maximum there.", "The values leave out spin–orbit coupling."], "values": {"mean_charges_e": {"Ti": 0.95, "Cu": -0.46, "Au": -1.11}, "charges_of_unlike_sites_e": {"Ti1": 0.76, "Ti2": 1.09, "Ti3": 0.97}, "mean_basin_volumes_Å3": {"Ti": 12.6, "Cu": 15.3, "Au": 21.3}}, "structure": {"cell": {"a": 4.63, "c": 6.047}, "sites": [["Ti", "1a", 0, 0, 0], ["Ti", "1b", 0.5, 0.5, 0.0077], ["Ti", "2c", 0.5, 0, 0.7306], ["Cu", "1a", 0, 0, 0.5021], ["Au", "1b", 0.5, 0.5, 0.5108], ["Au", "2c", 0.5, 0, 0.2405]], "relaxed_in": "r²SCAN", "starting_structure": "a calculated one from the Open Quantum Materials Database"}, "ground_state": {"method": "r²SCAN", "program": "our DFT code", "energy_above_hull_meV_per_atom": 18, "magnetic_order": "none"}, "run_times": {"this_property": ["Our DFT code, r²SCAN single point with Bader charges (8 atoms, 648 k-points): 57 s on 4 vCPUs (AMD EPYC)."]}}